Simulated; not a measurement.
{"formula": "Cu7Si2", "space_group": "P-3m1", "property": "Bader charges", "method": {"name": "r²SCAN, with Bader's analysis of the density", "program": "our DFT code", "known_error": "In our tests on over 100 crystals, our DFT code's and VASP's mean charges of an element differed by 0.01 e in the median, and by about 0.3 e at most, in perchlorates, where our DFT code's match a calculation with all the electrons."}, "notes": ["Sites are numbered by element in the order of the structure's list, and are given only where an element's atoms differ by 0.05 e or more.", "A Bader charge is not an oxidation state: in a salt it's usually smaller, and in an alloy it also counts how the atoms share the space.", "Our own script averages the atoms' charges, and gives any maximum of the density on a bond between two like atoms of a non-metal or metalloid to those atoms.", "Electrons between the atoms, as in an electride, count as an atom's unless the density has a maximum there."], "structure": {"cell": {"a": 4.033, "c": 7.442}, "sites": [["Cu", "1a", 0, 0, 0], ["Cu", "2c", 0, 0, 0.3296], ["Cu", "2d", "1/3", "2/3", 0.1172], ["Cu", "2d", "1/3", "2/3", 0.4562], ["Si", "2d", "1/3", "2/3", 0.7785]], "relaxed_in": "r²SCAN", "starting_structure": "a calculated one from the Alexandria database"}, "values": {"mean_charges_e": {"Cu": -0.02, "Si": 0.05}, "charges_of_unlike_sites_e": {"Cu1": 0.09, "Cu2": -0.04, "Cu3": -0.07, "Cu4": 0.01}, "mean_basin_volumes_Å3": {"Cu": 11.2, "Si": 13.3}}, "ground_state": {"method": "r²SCAN", "program": "our DFT code", "energy_above_hull_meV_per_atom": 57, "magnetic_order": "none"}, "run_times": {"this_property": ["Our DFT code, r²SCAN single point with Bader charges (9 atoms, 1,029 k-points): 26 s on 4 vCPUs (Intel Xeon)."]}}